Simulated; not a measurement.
{"formula": "Sc2CoAuC", "space_group": "P4/mmm", "property": "band gap", "method": {"name": "HSE06, without phonons or spin–orbit coupling", "program": "dft", "known_error": "In our tests HSE06 closed several narrow gaps, of up to 0.3 eV, and an optical one of 0.75 eV. A zero can also be false where the real crystal has a lower symmetry."}, "notes": ["The remaining notes are on the crystal's structure and ground state.", "r²SCAN can give a metal moments that are too large, or that the real one lacks, and can choose the wrong order."], "values": {"band_gap_eV": 0.0}, "structure": {"cell": {"a": 4.606, "c": 3.609}, "sites": [["Sc", "2e", 0, 0.5, 0.5], ["Co", "1a", 0, 0, 0], ["Au", "1c", 0.5, 0.5, 0], ["C", "1b", 0, 0, 0.5]], "relaxed_in": "r²SCAN", "starting_structure": "a calculated one from the Open Quantum Materials Database"}, "ground_state": {"method": "r²SCAN", "program": "dft", "energy_above_hull_meV_per_atom": 0, "band_gap_eV": 0.0, "band_gap_with_spin_orbit_eV": 0.0, "magnetic_order": "antiferromagnetic"}, "run_times": {"this_property": ["HSE06 single point with band energies (10 atoms, 108 k-points, bands at 9 k-points, spin-polarised): 13 min on 16 vCPUs (AMD EPYC).", "HSE06 single point (10 atoms, 108 k-points, spin-polarised): 3.3 min on 16 vCPUs (AMD EPYC).", "Together these used 4.3 vCPU-hours."]}}